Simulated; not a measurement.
{"formula": "La3Pd20Si6", "space_group": "Fm-3m", "property": "Bader charges", "method": {"name": "r²SCAN, with Bader's analysis of the density", "program": "our DFT code", "known_error": "In our tests on over 100 crystals, our DFT code's and VASP's mean charges of an element differed by 0.01 e in the median, and by about 0.3 e at most, in perchlorates, where our DFT code's match a calculation with all the electrons."}, "notes": ["Sites are numbered by element in the order of the structure's list, and are given only where an element's atoms differ by 0.05 e or more.", "A Bader charge is not an oxidation state: in a salt it's usually smaller, and in an alloy it also counts how the atoms share the space.", "Our own script averages the atoms' charges, and gives any maximum of the density on a bond between two like atoms of a non-metal or metalloid to those atoms.", "Electrons between the atoms, as in an electride, count as an atom's unless the density has a maximum there."], "values": {"mean_charges_e": {"La": 1.62, "Pd": -0.47, "Si": 0.77}, "charges_of_unlike_sites_e": {"Pd1": -0.43, "Pd2": -0.51}, "mean_basin_volumes_Å3": {"La": 19.1, "Pd": 17.6, "Si": 10.4}}, "structure": {"cell": {"a": 12.36}, "sites": [["La", "4a", 0, 0, 0], ["La", "8c", 0.25, 0.25, 0.25], ["Pd", "32f", 0.3859, 0.3859, 0.3859], ["Pd", "48h", 0, 0.1738, 0.1738], ["Si", "24e", 0.2675, 0, 0]], "relaxed_in": "r²SCAN", "starting_structure": "a calculated one from the Materials Project"}, "ground_state": {"method": "r²SCAN", "program": "our DFT code", "energy_above_hull_meV_per_atom": 0, "magnetic_order": "none"}, "run_times": {"this_property": ["Our DFT code, r²SCAN single point with Bader charges (29 atoms, 6×6×6 k-mesh): 44 s on 16 vCPUs (Intel Xeon)."]}}